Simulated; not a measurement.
{"formula": "ZnWO4", "space_group": "P2/c", "property": "the electronic and static permittivities, Born charges and optical vibrations at Γ", "method": {"name": "the dielectric response, starting from the crystal as relaxed in r²SCAN+rVV10", "program": "our DFT code", "run_in": "r²SCAN+rVV10", "as_run": ["Our DFT code calculated the response to a field by perturbation theory in r²SCAN, and the vibrations at Γ from displacements in r²SCAN+rVV10, for the relaxed crystal."], "by_quantity": ["birefringence: r²SCAN, of the electrons alone, at long wavelengths; in size", "electronic permittivity: r²SCAN", "refractive index: r²SCAN, of the electrons alone, at long wavelengths"], "in_general": "Perturbation theory gives the electronic permittivity and, except in most magnets, the Born charges. Where it can't take the ground state's functional, another stands in. Harmonic vibrations give the ions' part. Against measurements, r²SCAN's electronic permittivity was typically 5% off (HSE06's 2%), at worst 31% high or 66% low, and the top frequency 3%. Across 120 crystals, r²SCAN's static permittivity was typically 4% off below 20, and 21% above. Our DFT code gives the electrons' response and force constants. A repeat uses VASP. Our own scripts take slopes where runs give only forces or Berry phases, impose symmetry and sum rules, find the modes, and apply Gonze and Lee's formulas."}, "notes": ["Our DFT code calculated the response to a field by perturbation theory in r²SCAN, and the vibrations at Γ from displacements in r²SCAN+rVV10, for the relaxed crystal."], "structure": {"cell": {"a": 4.656, "b": 5.697, "c": 4.902, "beta": 90.47}, "sites": [["Zn", "2e", 0, 0.1787, 0.25], ["W", "2f", 0.5, 0.6834, 0.25], ["O", "4g", 0.2435, 0.1224, 0.5967], ["O", "4g", 0.2821, 0.3944, 0.064]], "relaxed_in": "r²SCAN+rVV10", "starting_structure": "a measured one from the Crystallography Open Database"}, "values": {"electronic_permittivity": "4.94 (in r²SCAN)", "static_permittivity": 17.3, "refractive_index": "2.223 (in r²SCAN)", "birefringence": "0.156 (in r²SCAN)", "lowest_optical_vibration_at_Γ_in_cm⁻¹": 91, "highest_vibration_at_Γ_without_the_longitudinal_shift_in_cm⁻¹": 906, "highest_vibration_at_Γ_with_the_longitudinal_shift_in_cm⁻¹": 906}, "notes_on_the_results": {"notes": ["Electronic permittivity ε∞, with the ions held: 4.67 along b, and from 4.78 to 5.37 in the plane of a and c, with a mean of 4.94. Well below the gap and above the vibrations, the mean gives a refractive index of 2.223, and the birefringence is 0.156.", "Born charges in e, as means over directions: Zn +2.86 (principal values +2.62, +2.62 and +3.35), W +6.20 (principal values +5.16, +5.88 and +7.58), O1 −2.17 (principal values −4.10, −1.40 and −1.02), O2 −2.36 (principal values −3.84, −2.23 and −1.01).", "Static permittivity, with the ions free and the cell held: 13.7 along b, and from 16.7 to 21.4 in the plane of a and c, with a mean of 17.3. Of the 12.3 that the ions add to the mean, 2.66 comes from the vibration at 241 cm⁻¹ (kinetic energy 84% O and 15% W), 1.69 from that at 262 cm⁻¹ (87% O) and 1.67 from that at 145 cm⁻¹ (51% Zn, 37% O and 11% W). The polar vibrations' mean frequency, weighted by what each adds and taken over inverse squares, is 222 cm⁻¹.", "Optical vibrations at Γ, without the longitudinal shift, run from 91 to 906 cm⁻¹, and number 33. The lowest one's kinetic energy is 78% W and 16% Zn, and the highest one's 97% O. With the field that a long polar wave brings, the polar vibrations reach 901 cm⁻¹ at most, so the highest frequency is still the 906 of one that isn't polar."]}, "run_times": {"this_calculation": ["Our DFT code, r²SCAN+rVV10 finite-difference Γ-point phonons with their ground state (12 atoms, 72 k-points): 4.0 min on 16 vCPUs (Intel Xeon).", "Our DFT code, r²SCAN DFPT permittivity and Born charges with their ground state (12 atoms, 72 k-points, 288-point k-mesh for the field's response in a reduced basis): 2.1 min on 16 vCPUs (Intel Xeon).", "Together these used 98 vCPU-minutes."]}}